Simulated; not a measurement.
{"formula": "LaMgAuSn", "space_group": "F-43m", "property": "relaxed structure and formation energy", "method": {"name": "r²SCAN", "program": "dft", "known_error": "On alloys and other crystals with few anions or none in our tests, it missed measured formation enthalpies by 0.05 eV per atom and volumes by 1.5% on average. Its competing phases and elements may have used any of our builds. Put on one zero, their energies agreed within 0.13 meV per atom in nine of ten, but about one magnetic run in fifty ended in another state."}, "notes": ["A learned potential took the relaxation's first steps, and DFT finished it. No distortion of lower symmetry was looked for, except any that an order of spins or orbitals brings, so the crystal may be unstable against one.", "The values with spin–orbit coupling rest on a further run, with no atom moved. All the others leave it out.", "The hull is built from a list of measured and predicted phases of these elements, in the same method. Most of those were relaxed by a learned potential and then loosely by DFT, which in a few left the potential's cell as it was.", "In our tests the cohesive energies of 22 transition metals missed by 0.4 eV per atom on average, and a compound carries its elements' errors in proportion.", "The states at the Fermi level are averaged over about 0.1 eV.", "The formation energy is relative to double hcp La, hcp Mg, fcc Au and grey Sn.", "Our list of phases has no other structure of this formula, so none was compared.", "r²SCAN puts grey tin, the reference for Sn, about 0.1 eV per atom too far below white tin, the metal (against the real difference in Mehl et al., arXiv:2010.07168). So a metal's formation energy can be about 0.1 eV too high for each Sn atom, as our fit to measured intermetallics also finds, with a wide scatter. That changes its energy above the hull only where elemental Sn is a competing phase."], "values": {"formation_energy_eV_per_atom": -0.647, "energy_above_hull_meV_per_atom": 140, "cohesive_energy_eV_per_atom": 3.73, "band_gap_eV": 0.0, "states_at_fermi_level_per_eV_per_atom": 0.16, "unenhanced_sommerfeld_coefficient_mJ_per_K2_per_mol_of_atoms": 0.38, "density_g_per_cm3": 7.94, "volume_Å3_per_atom": 25.04, "magnetic_order": "none", "formation_energy_with_spin_orbit_eV_per_atom": -0.644, "band_gap_with_spin_orbit_eV": 0.0, "states_at_fermi_level_with_spin_orbit_per_eV_per_atom": 0.16, "dimensions_of_bonding": 3, "is_polar": false, "nearest_neighbours_Å": {"La–Au": 3.19, "La–Sn": 3.19, "Mg–Au": 3.19}, "neighbours": {"La": "4 Sn at 3.19 Å, 4 Au at 3.19 Å and 6 Mg at 3.69 Å", "Mg": "4 Au at 3.19 Å, 4 Sn at 3.19 Å and 6 La at 3.69 Å", "Au": "4 La at 3.19 Å and 4 Mg at 3.19 Å", "Sn": "4 La at 3.19 Å and 4 Mg at 3.19 Å"}, "shortest_distances_of_other_pairs_Å": {"Au–Sn": 3.69}, "lowest_mixture_of_other_formulas": [{"formula": "LaMg2AuSn", "space_group": "I4mm", "share_of_atoms": 0.625, "formation_energy_eV_per_atom": -0.685, "structure_is_from": "OQMD"}, {"formula": "LaAuSn", "space_group": "P6_3mc", "share_of_atoms": 0.375, "formation_energy_eV_per_atom": -0.956, "structure_is_from": "the Materials Project"}], "energy_above_that_mixture_meV_per_atom": 140}, "structure": {"cell": {"a": 7.372}, "sites": [["La", "4a", 0, 0, 0], ["Mg", "4b", 0.5, 0.5, 0.5], ["Au", "4c", 0.25, 0.25, 0.25], ["Sn", "4d", 0.75, 0.75, 0.75]], "relaxed_in": "r²SCAN", "before_relaxation": {"source": "a calculated one from the Alexandria database", "space_group": "F-43m", "cell": {"a": 7.39}, "sites": [["La", "4a", 0, 0, 0], ["Mg", "4b", 0.5, 0.5, 0.5], ["Au", "4c", 0.25, 0.25, 0.25], ["Sn", "4d", 0.75, 0.75, 0.75]]}}, "notes_on_the_results": {"notes": ["No lower state came from starting with parallel spins.", "It has no gap, as the valence and conduction bands overlap, by at least 0.26 eV.", "With spin–orbit coupling it has no gap, as the valence and conduction bands overlap by at least 0.22 eV. Without it there is none, as they overlap by at least 0.26 eV. The two overlaps come from different k-points, so a change in them needn't all be the coupling's."]}, "run_times": {"relaxation_and_ground_state": ["The learned potential PET-MAD, first guess at the structure, which DFT may not use (4 atoms): 11 s on 4 vCPUs (Intel Xeon).", "r²SCAN single point, 4 runs (4 atoms): from 5 s (7×7×7 k-mesh, light settings) to 8 s (7×7×7 k-mesh, spin-polarised, light settings) on 4 vCPUs (AMD EPYC), summing to 26 s.", "r²SCAN relaxation, 3 runs (4 atoms, 4 steps): from 8 s (6×6×6 k-mesh) to 22 s (13×13×13 k-mesh) on 4 vCPUs (AMD EPYC), summing to 39 s.", "r²SCAN single point with band energies, 4 runs (4 atoms, 432 k-points): from 6 s (bands at 18 k-points) to 23 s (bands at 258 k-points) on 4 vCPUs (AMD EPYC), summing to 45 s.", "r²SCAN single point with density of states (4 atoms, 11×11×11 k-mesh): 12 s on 4 vCPUs (AMD EPYC).", "r²SCAN+SOC single point with density of states (4 atoms, 11×11×11 k-mesh): 21 s on 16 vCPUs (AMD EPYC).", "r²SCAN+SOC single point with band energies (4 atoms, 11×11×11 k-mesh, bands at 10 k-points): 20 s on 4 vCPUs (AMD EPYC).", "Together these used 16 vCPU-minutes."]}}